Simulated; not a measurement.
{"formula": "GdPaMn4Si4", "space_group": "P4/mmm", "property": "optical response and colour of a metal", "method": {"name": "r²SCAN", "program": "dft", "known_error": "In our tests on 21 metals, its reflectance near 633 nm missed the measured one by 4 percentage points in the median, but by 19 to 28 in copper, TiN and AuAl₂, and in an earlier test by 38 in VN."}, "notes": ["The spectrum is that of independent particles, without local fields or spin–orbit coupling. The free electrons' damping isn't calculated, but taken as 0.1 eV. The transitions between bands are smeared by 0.1 eV, and their lifetimes, which would smooth peaks and dips, are left out.", "A reflectance is a flat surface's at normal incidence, and the colour is that of its mirror reflection in daylight. They and ε are means over polarisations. The film is free-standing and has that mean ε, and the sunlight is AM1.5G. The sphere is far smaller than the wavelength, and a value for a range is a mean over photon energy.", "These are the figures of the magnetic order that is given, and can change much with that order. The plasma energy and colour can be far off if the moments are false. Correlation, which makes the electrons of a narrow f band heavier, is left out, so the real plasma energies are probably lower. r²SCAN misplaces the f levels of Gd and Pa, so the transitions from or to them are unreliable.", "The lowest plasmon is taken as the first energy at which ε₁ rises through zero with an ε₂ under 2, or under 5 if that zero is sharp. The strongest peak of energy loss can lie far higher. Over 8 eV ε₁ often grazes zero, so the plasmon can be many eV wide, and another zero could have counted. Its energy hasn't been tested against measurement.", "The remaining notes are on the crystal's structure and ground state.", "Few compounds of Pa have been made, so a missing competing phase is likelier than usual.", "DFT can miss strong correlation in the 5f bands of protactinium, so the real states at the Fermi level may be quite different.", "r²SCAN can give a metal moments that are too large, or that the real one lacks, and can choose the wrong order.", "r²SCAN's large moments on Mn made several metals' volumes over 5% too large in our tests."], "caution": "The crystal's structure or ground state is in some doubt; see the notes after the results.", "values": {"unscreened_plasma_energy_of_free_electrons_eV": 2.19, "polarisation_of_plasmon_and_onset": "across c", "lowest_plasmon_eV": 16.95, "interband_onset_eV": null, "reflectance_percent": {"450 nm": 45, "550 nm": 50, "633 nm": 48, "650 nm": 48}, "permittivity_at_633_nm": {"ε1": 6.8, "ε2": 18}, "interband_ε2": {"0.5 eV": 41, "0.75 eV": 31, "1 eV": 29, "1.25 eV": 24, "1.5 eV": 21, "2 eV": 18, "3 eV": 12, "5 eV": 10}, "colour_CIELAB": {"L*": 75, "a*": -3, "b*": 4, "C*": 5}, "sunlight_absorbed_by_an_opaque_piece_percent": 50, "daylight_through_a_10_nm_film_percent": 24, "width_of_hyperbolic_range_eV": null, "absorption_of_a_small_sphere_in_water_um2_per_um3": {"400 to 700 nm": 14, "700 to 1350 nm": 5.1}, "mean_interband_ε2_from_800_to_2500_nm": 28}, "structure": {"cell": {"a": 3.964, "c": 10.611}, "sites": [["Gd", "1a", 0, 0, 0], ["Pa", "1d", 0.5, 0.5, 0.5], ["Mn", "4i", 0, 0.5, 0.2525], ["Si", "2g", 0, 0, 0.3887], ["Si", "2h", 0.5, 0.5, 0.1162]], "relaxed_in": "r²SCAN", "starting_structure": "a calculated one, made by putting other elements into a structure from the Materials Project or the Crystallography Open Database and relaxing it with the learned potential PET-OMat"}, "ground_state": {"method": "r²SCAN", "program": "dft", "energy_above_hull_meV_per_atom": 0, "magnetic_order": "ferrimagnetic", "kind_of_order_is_decided_in_this_method": false}, "notes_on_the_results": {"notes": ["The free electrons' plasma energy is 2.19 eV (2.3 across c and 2.0 along c). The plasmon is given for light polarised across c, where the crystal conducts best. That polarisation's ε₁ first rises through zero at 0.55 eV, but with an ε₂ of 38 that is too damped to count as a plasmon. The lowest zero that is sharp, or has little loss, is the plasmon at 16.95 eV.", "For light polarised across c, the ε₂ of the transitions between bands is already over 1 at 0.3 eV, the lowest energy that is looked at, so no onset is given. A clear window, in which it stays under 1 just above the plasmon, is looked for only where the plasmon lies under 5 eV.", "At 633 nm, depending on the polarisation, the reflectance runs from 46 to 50%, a contrast of 4 points.", "The absorption of a small sphere of it in water has no strong, clear peak between 0.5 and 5 eV, but rises to 46 μm² per μm³ by 5 eV. The sphere's plasmon needs ε₁ near −3.5 and a small ε₂.", "From 3.75 eV to 5.60 eV, ε₁ is negative for one polarisation and positive for another, and that is the widest of several such stretches. But to count as hyperbolic it has to be larger in size than ε₂ in both, and no such range is 0.05 eV wide. Within that stretch it comes nearest at 4.24 eV, where ε is 2.7 + 10i across c and −2.2 + 11i along c.", "The order of its spins splits polarisations that the structure makes alike, so its contrast between polarisations and any hyperbolic range may owe something to that order, and aren't given as values.", "The remaining notes are on the crystal's structure and ground state.", "The magnetic order is undecided, since most of the net moment is that of Gd spins, alone or in chains or layers, on which the other spins' couplings largely cancel, and no order was obtained that differs only in that these alternate."]}, "run_times": {"this_property": ["r²SCAN single point with independent-particle optics (10 atoms, 648 k-points, 94 empty bands, k·p interpolation between the k-points, spin-polarised): 23 min on 16 vCPUs (Intel Xeon)."]}}